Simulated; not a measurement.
{"formula": "Eu2PdH4", "space_group": "Pnma", "property": "refractive index and optical absorption", "method": {"name": "r²SCAN by independent particles, moved to HSE06's gap, without excitons, local fields, phonons or spin–orbit coupling", "program": "dft", "known_error": "We have no test on magnets, and in our tests on 54 other crystals with direct gaps over 1.2 eV, it missed the refractive index measured below the gap by 3% on average."}, "notes": ["The onsets share the error of HSE06's gap. In our tests on three rock-salt chalcogenides of divalent europium, HSE06's gap was 1 to 1.5 eV narrower than the measured one, and we have no test on its other compounds.", "Coordinates of k are in the reciprocal axes of the conventional cell.", "The remaining notes are on the crystal's structure and ground state.", "r²SCAN can make the volume of a compound of divalent Eu 5% too small.", "r²SCAN puts europium's filled 4f states too high, so the real gap may be much wider than r²SCAN's.", "r²SCAN can choose the wrong magnetic order, or give one to a crystal that really has none."], "caution": "Some of these results are doubtful; see the notes after them.", "values": {"refractive_index_at_long_wavelengths": 2.77, "electronic_permittivity": 7.65, "refractive_index_at_589_nm": 3.74, "refractive_index_at_589_nm_by_polarisation": {"along a": 3.76, "along b": 3.85, "along c": 3.61}, "birefringence_at_long_wavelengths": 0.038, "birefringence_at_589_nm": 0.244, "abbe_number": null, "onset_of_direct_absorption_at_1_per_μm_eV": 1.92, "onset_above_band_gap_eV": 0.26, "onset_of_direct_absorption_at_10_per_μm_eV": 2.01, "direct_absorption_at_589_nm_per_μm": 19, "efficiency_of_an_ideal_solar_cell_0.5_μm_thick_by_direct_absorption_percent": 20.8}, "structure": {"cell": {"a": 7.444, "b": 5.382, "c": 9.489}, "sites": [["Eu", "4c", 0.0093, 0.25, 0.1692], ["Eu", "4c", 0.3505, 0.25, 0.9092], ["Pd", "4c", 0.2612, 0.25, 0.5853], ["H", "4c", 0.173, 0.25, 0.4071], ["H", "4c", 0.4989, 0.25, 0.6024], ["H", "8d", 0.1758, 0.5257, 0.6571]], "relaxed_in": "r²SCAN", "starting_structure": "a measured one, of the deuterated compound, from the Crystallography Open Database"}, "ground_state": {"method": "r²SCAN", "program": "dft", "energy_above_hull_meV_per_atom": 26, "magnetic_order": "ferromagnetic"}, "notes_on_the_results": {"notes": ["Every transition is moved up by 1.30 eV, which makes the least direct gap 1.86 eV, as in HSE06. The band gap in HSE06 is 1.66 eV, and without phonons nothing is absorbed between the two.", "The transition across r²SCAN's least direct gap, at a point near k = (0, 0.38, 0), is forbidden or nearly so: its Kane energy 2|p|²/m is under 0.01 eV. The first transition at that point whose mean Kane energy is 1 eV or more lies 2.03 eV higher.", "The polarisations' onsets lie close together: their spread, from where one reaches 1 per μm to where all do, is 0.02 eV.", "Up to 9 eV, the mean ε₂, smoothed, has peaks of 8.1 at 2.4 eV and 8.1 at 4.5 eV.", "Light of 589 nm lies above the direct gap, so the index there is the real part of a complex one, which we haven't tested and which can change fast with the wavelength. The mean index doesn't rise from 656 nm to 486, where it is 3.55 and 2.76, so it has no Abbe number.", "Sunlight (AM1.5G) offers 23.8 mA/cm² above the band gap of 1.66 eV, of which a film 500 nm thick on a mirror, with no reflection at its front, absorbs 16.7 by direct transitions. With only the radiative loss of a perfect absorber with that gap, a film's efficiency would be 20.8%. That is as uncertain as the absorption near the edge.", "The shift exceeds the gap that it corrects, so the strength of the absorption near the edge is uncertain. Where that absorption is strong, the index is uncertain too, even at long wavelengths. In a magnet one shift for all transitions is crude, and those within an ion's own shell, which colour many such crystals, are missing. r²SCAN misplaces the f levels of Eu, so the transitions from or to them are unreliable."]}, "run_times": {"this_property": ["HSE06 single point with band energies (28 atoms, 24 k-points, bands at 7 k-points, spin-polarised): 3.1 min on 16 vCPUs (AMD EPYC).", "r²SCAN single point with independent-particle optics, 2 runs (28 atoms, 108 k-points, spin-polarised): 70 s (1 k-point for the optics, 152 empty bands) and 25 min (199 empty bands) on 16 vCPUs (AMD EPYC).", "Together these used 7.9 vCPU-hours."]}}